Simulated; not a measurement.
{"formula": "ZrTi2S", "space_group": "Pnma", "property": "electric field gradients and quadrupole couplings", "method": {"name": "r²SCAN", "program": "dft", "known_error": "In our tests on 74 crystals, 83 quadrupole couplings of various elements lay typically 10% from the measured ones, and within 25% four times in five, though small ones can be far off."}, "notes": ["The gradients are for atoms at rest. Vzz is the tensor's principal value of largest size. A coupling is the size of eQVzz/h, for the isotope's tabulated quadrupole moment Q (Stone, IAEA, INDC(NDS)-0833, 2021)."], "caution": "Some of these results are doubtful; see the notes after them.", "values": {"sites": {"Zr": {"Vzz_1e21_V_per_m2": 5.67, "asymmetry": 0.54, "isotope": "91Zr", "quadrupole_coupling_size_MHz": 24.1, "highest_NQR_line_MHz": 6.89}, "Ti": {"Vzz_1e21_V_per_m2": -3.2, "asymmetry": 0.35, "Vzz_axis": "at 74° to its shortest bond (to S)", "isotope": "49Ti", "quadrupole_coupling_size_MHz": 19.1, "highest_NQR_line_MHz": 4.04}, "S": {"Vzz_1e21_V_per_m2": -0.95, "asymmetry": 0.6, "isotope": "33S", "quadrupole_coupling_size_MHz": 1.6, "highest_NQR_line_MHz": 0.846}}}, "structure": {"cell": {"a": 6.543, "b": 7.675, "c": 5.222}, "sites": [["Zr", "4c", 0.021, 0.25, 0.1145], ["Ti", "8d", 0.1843, 0.047, 0.6254], ["S", "4c", 0.3886, 0.25, 0.9005]], "relaxed_in": "r²SCAN", "starting_structure": "a calculated one from the Open Quantum Materials Database"}, "ground_state": {"method": "r²SCAN", "program": "dft", "energy_above_hull_meV_per_atom": 24, "magnetic_order": "none"}, "notes_on_the_results": {"notes": ["At Zr and S, a coarser mesh of k-points may change the gradient by up to a quarter, or by 0.04 × 10²¹ V/m² where it is small.", "The remaining notes are on the crystal's structure and ground state.", "The crystal lies 24 meV per atom above another structure of this formula, one from Alexandria in space group Cmcm."]}, "run_times": {"this_property": ["r²SCAN single point with electric field gradients, 2 runs (16 atoms): 8 s (350 k-points) and 25 s (756 k-points) on 16 vCPUs."]}}